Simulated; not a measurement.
{"formula": "BiGa2S4", "space_group": "P4/nnc", "property": "Bader charges", "method": {"name": "r²SCAN, with Bader's analysis of the density", "program": "our DFT code", "known_error": "In our tests on over 100 crystals, our DFT code's and VASP's mean charges of an element differed by 0.01 e in the median, and by about 0.3 e at most, in perchlorates, where our DFT code's match a calculation with all the electrons."}, "notes": ["A Bader charge is not an oxidation state: in a salt it's usually smaller, and in an alloy it also counts how the atoms share the space.", "Our own script averages the atoms' charges, and gives any maximum of the density on a bond between two like atoms of a non-metal or metalloid to those atoms.", "The values leave out spin–orbit coupling.", "The remaining notes are on the crystal's structure and ground state.", "Without spin–orbit coupling, the gap in r²SCAN of a compound of Pb, Bi or Po can be far wider than the real one, as it is in PbTe and Bi₂Te₃.", "With spin–orbit coupling a gap in r²SCAN is usually too narrow, so it needn't be nearer the real one than the gap without."], "structure": {"origin_choice": 2, "cell": {"a": 7.594, "c": 12.113}, "sites": [["Bi", "4e", 0.25, 0.25, 0.1201], ["Ga", "4c", 0.25, 0.75, 0.75], ["Ga", "4d", 0.25, 0.75, 0], ["S", "16k", 0.0891, 0.5903, 0.6252]], "relaxed_in": "r²SCAN", "starting_structure": "a calculated one from the Materials Project"}, "values": {"mean_charges_e": {"Bi": 1.0, "Ga": 1.31, "S": -0.91}, "mean_basin_volumes_Å3": {"Bi": 28.4, "Ga": 12.2, "S": 29.5}}, "ground_state": {"method": "r²SCAN", "program": "our DFT code", "energy_above_hull_meV_per_atom": 0, "magnetic_order": "none"}, "notes_on_the_results": {"notes": ["The basins leave out 2% of the cell, where the density is under 0.001 electrons per bohr³."]}, "run_times": {"this_property": ["Our DFT code, r²SCAN single point with Bader charges (28 atoms, 75 k-points): 14 s on 16 vCPUs (AMD EPYC)."]}}